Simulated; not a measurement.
{"formula": "DyCrTeO6", "space_group": "P-31c", "property": "magnetic ground state among collinear orders", "method": {"name": "r²SCAN+U (U = 1 eV on Cr)", "program": "our DFT code", "known_error": "On oxides and halides with a U in our tests, it told rightly whether a magnet has a net moment or is an antiferromagnet in 158 of 184, missed measured ordered moments by 0.3 μB on average, and gave an order to 10 of 11 that really have none. Its competing phases and elements may have used one too. Put on one zero, their energies agreed within 0.13 meV per atom in nine of ten, but about one magnetic run in fifty ended in another state."}, "notes": ["The moments are spins alone, and a site's is that within a sphere whose radius is about 0.4 of its atom's shortest bond.", "The values with spin–orbit coupling rest on a further run, with no atom moved and the spins started along c. All the others leave it out. That run, and the one without it on the same k-points, are VASP's in r²SCAN+U, since our DFT code can't add it with our PAW files that hold 4f electrons in the core. VASP's hold them there too.", "Dy is calculated as trivalent, with its 4f electrons held in the core, so their moment and levels are left out. Its PAW file is pslibrary's, regenerated with an added f projector that was set by agreement with VASP.", "In our tests on oxides, the gap in r²SCAN with a U missed measured ones by 0.5 eV on average, and was about as often too wide as too narrow.", "The ground state's values with spin–orbit coupling are our DFT code's without it, plus the changes that VASP finds in r²SCAN+U, since our DFT code can't add it with our PAW files that hold 4f electrons in the core.", "The nearest spins form triangles, whose three spins can't all be opposed. So a non-collinear order, which this search leaves out, may be lower."], "caution": "Some of these results are doubtful; see the notes after them.", "values": {"magnetic_order_without_4f_moments": "antiferromagnetic", "kind_of_order_is_decided_in_this_method": true, "net_moment_without_4f_moments_μB_per_formula_unit": 0.0, "site_moments_without_4f_moments_μB": {"Cr": [2.42, -2.42]}, "with_spin_orbit": {"sizes_of_spin_moments_without_4f_moments_μB": {"Cr": 2.43}}, "without_it_on_the_same_k_points": {"sizes_of_spin_moments_without_4f_moments_μB": {"Cr": 2.43}}, "list_of_orders": [{"order": "the ground state's order (spins opposed in 2/3 of the Cr–Cr pairs at 5.12 Å and 1/3 at 5.69 Å)", "energy_meV_per_magnetic_atom": -5.4}, {"order": "spins opposed in 2/3 of the Cr–Cr pairs at 5.12 Å and half at 5.69 Å", "energy_meV_per_magnetic_atom": -5.4}, {"order": "spins opposed in 2/3 of the Cr–Cr pairs at 5.12 Å and 2/3 at 5.69 Å", "energy_meV_per_magnetic_atom": -5.3}, {"order": "parallel spins", "energy_meV_per_magnetic_atom": 0}]}, "structure": {"cell": {"a": 5.119, "c": 9.716}, "sites": [["Dy", "2b", 0, 0, 0], ["Cr", "2c", "1/3", "2/3", 0.25], ["Te", "2d", "2/3", "1/3", 0.25], ["O", "12i", 0.009, 0.3653, 0.6401]], "relaxed_in": "r²SCAN+U (U = 1 eV on Cr)", "starting_structure": "a calculated one from the Materials Project"}, "ground_state": {"method": "r²SCAN+U", "program": "our DFT code", "energy_above_hull_meV_per_atom": 0}, "notes_on_the_results": {"notes": ["By their coarse meshes of k-points, the list's energies can be several meV off.", "Learned potentials relaxed some other structures of this formula and put them higher, and DFT didn't calculate them, so one may still be lower.", "Spins are opposed in 2/3 of the Cr–Cr pairs at 5.12 Å and in 1/3 at 5.69 Å. The spins form (100) layers 1.5 to 3.0 Å apart, two up and two down.", "This is the lowest state found from seven collinear starts. The list's distances and energies, per Cr, are from rougher runs with fewer k-points, on the structure relaxed from parallel spins. With the full k-points, and relaxed only where that promised a gain, this state lies 5.4 meV per Cr below parallel spins. Relaxing this order promised next to no gain, so its structure is the one to which the parallel start relaxed. The list leaves out further states, from +0.1 up."]}}